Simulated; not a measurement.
{"formula": "SrSbF5", "space_group": "Pbcm", "property": "Seebeck coefficient against doping and temperature", "of": {"carriers": "electrons"}, "method": {"name": "Boltzmann equation at a constant relaxation time, on HSE06's bands with spin–orbit coupling, as our own script fitted them to its levels and r²SCAN's", "program": "The DFT code and BoltzTraP2 26.3.1", "known_error": "In our only tests with gaps over 1 eV in r²SCAN, on three oxides and TiCoSb, whose gaps reach 2.2 eV, it fell short of all 14 measured coefficients, typically by a third. Our checks add no k-points between the lines that a note describes, so a value can occasionally be off by several times what they show, above all where many bands cross near an edge, as in a supercell."}, "notes": ["Each mass is that of one parabolic band with as many electrons and the same conductivity or Seebeck coefficient.", "The values without an axis are for grains of all orientations side by side.", "While one sign of carrier conducts, the coefficient depends on how the relaxation time changes with energy, and not on its length. The second set of values has scattering in proportion to the density of states, which in doped crystals missed measurements by more, nearly always falling short, and sometimes had the wrong sign.", "Doping only moves the Fermi level in the static crystal's bands, which is crude at 10²¹ per cm³. Phonon drag and polarons are left out, and whether the crystal can be so doped or so heated isn't calculated.", "The remaining notes are on the crystal's structure and ground state.", "The gap of a halide in r²SCAN is typically 25 to 35% too narrow, by our tests."], "caution": "The crystal's structure or ground state is in some doubt; see the notes after the results.", "structure": {"cell": {"a": 4.403, "b": 8.801, "c": 11.179}, "sites": [["Sr", "4c", 0.013, 0.25, 0], ["Sb", "4d", 0.3922, 0.0541, 0.25], ["F", "4d", 0.0764, 0.2146, 0.25], ["F", "8e", 0.0897, 0.5117, 0.6129], ["F", "8e", 0.4743, 0.703, 0.1119]], "relaxed_in": "r²SCAN", "starting_structure": "a measured one from the Crystallography Open Database"}, "values": {"net_doping_per_cm3": [1e+18, 1e+19, 1e+20, 1e+21], "seebeck_coefficient_microvolt_per_K": {"300 K": [-486, -294, -144, -51], "600 K": [-618, -422, -238, -90], "900 K": [-683, -485, -292, -118]}, "seebeck_coefficient_with_scattering_by_density_of_states_microvolt_per_K": {"300 K": [-403, -210, -60, -21], "600 K": [-514, -318, -141, -38], "900 K": [-586, -389, -201, -58]}, "seebeck_coefficient_by_axis_microvolt_per_K": {"a": {"300 K": [-484, -292, -142, -51], "600 K": [-616, -420, -236, -88], "900 K": [-680, -483, -290, -115]}, "b": {"300 K": [-492, -301, -150, -56], "600 K": [-627, -430, -246, -100], "900 K": [-693, -495, -301, -127]}, "c": {"300 K": [-481, -290, -140, -47], "600 K": [-612, -416, -232, -80], "900 K": [-675, -477, -284, -110]}}, "conductivity_over_relaxation_time_1e18_per_ohm_m_s": {"300 K": [0.036, 0.36, 3.4, 28], "600 K": [0.032, 0.32, 3.1, 25], "900 K": [0.028, 0.28, 2.7, 22]}, "conductivity_over_relaxation_time_by_axis_1e18_per_ohm_m_s": {"a": {"300 K": [0.035, 0.35, 3.2, 26], "600 K": [0.03, 0.3, 2.9, 24], "900 K": [0.026, 0.26, 2.5, 21]}, "b": {"300 K": [0.034, 0.34, 3.4, 29], "600 K": [0.032, 0.32, 3.2, 28], "900 K": [0.029, 0.29, 2.9, 25]}, "c": {"300 K": [0.04, 0.39, 3.6, 28], "600 K": [0.034, 0.34, 3.2, 25], "900 K": [0.028, 0.28, 2.7, 21]}}, "fermi_level_above_the_conduction_band_bottom_eV": {"300 K": [-0.07, -0.01, 0.08, 0.25], "600 K": [-0.22, -0.1, 0.03, 0.23], "900 K": [-0.4, -0.22, -0.04, 0.21]}, "conductivity_mass_in_electron_masses": {"300 K": [0.78, 0.78, 0.83, 1.0], "600 K": [0.88, 0.88, 0.91, 1.1], "900 K": [1.0, 1.0, 1.0, 1.3]}, "seebeck_mass_in_electron_masses": {"300 K": [0.94, 0.97, 1.2, 1.7], "600 K": [1.3, 1.3, 1.4, 1.6], "900 K": [1.4, 1.5, 1.5, 1.5]}, "highest_power_factor_over_relaxation_time_1e10_W_per_m_K2_s": {"300 K": 8.9, "600 K": 24, "900 K": 35}, "doping_at_that_power_factor_per_cm3": {"300 K": 4e+20, "600 K": 5e+20, "900 K": 5e+20}, "seebeck_coefficient_at_that_power_factor_microvolt_per_K": {"300 K": -84, "600 K": -136, "900 K": -165}, "with_a_coefficient_of_at_least_100_microvolt_per_K": {"highest_power_factor_over_relaxation_time_1e10_W_per_m_K2_s": {"300 K": 8.6}, "doping_at_that_power_factor_per_cm3": {"300 K": 3e+20}, "seebeck_coefficient_at_that_power_factor_microvolt_per_K": {"300 K": -100}}, "gap_of_these_bands_eV": 6.15}, "ground_state": {"method": "r²SCAN", "program": "dft", "energy_above_hull_meV_per_atom": 0, "magnetic_order": "none"}, "notes_on_the_results": {"notes": ["The bands are r²SCAN's, corrected by a fit to HSE06's own levels at 36 k-points. Near the edges the fit misses a point that is left out of it by about 1 meV, on average.", "The bands have a gap of 6.15 eV, against a gap of 5.28 eV in r²SCAN with spin–orbit coupling.", "Within 0.3 eV of their bottom, the conduction bands have minima at Γ (one valley), at Γ (one valley, 0.07 eV higher) and at the zone-boundary point k = (0.5, 0, 0) (one valley, 0.12 eV higher). Here k is in the reciprocal axes of the conventional cell. Valleys with a barrier of under 15 meV between them count as one. Where two bands cross, the interpolation can make the crossing look like a valley.", "The sums count the calculated bands' states within 1.2 eV of the band edges, with BoltzTraP2's limit on the Fermi function's argument (fd._FD_XMAX) set to 60. For the second set, our script finds the mean squared velocity at each energy in bins of 0.005 meV, on up to eight randomly shifted k-meshes.", "BoltzTraP2 interpolated the bands from 279 k-points that symmetry leaves distinct, and misses further points near the edges by about 1 meV. The crystal's lattice planes lie up to 11.2 Å apart, so each k-point near a band edge was put on a line of 12 across the zone, at right angles to those planes. As a check, the sums were repeated with lines of half as many, and with a Fourier series that is smoother from one line to the next, each time with other random shifts. That changes the given tables of Seebeck coefficients and conductivities by 4% or less, with a coefficient's size taken as at least 86 μV/K and at most 500.", "The highest power factor is sought among the dopings of 10¹⁷ to 10²¹ per cm³ that give the coefficient the carriers' own sign, and leave the Fermi level within 0.5 eV of the gap. At 300 K its coefficient is under 100 μV/K in size, so the carriers' own conduction of heat would leave a poor thermoelectric.", "The remaining notes are on the crystal's structure and ground state.", "Learned potentials relaxed some other structures of this formula and put them higher, and DFT didn't calculate them, so one may still be lower."]}, "run_times": {"this_property": ["r²SCAN+SOC single point with band energies, 6 runs (28 atoms, 24 k-points): from 19 s (bands at 6 k-points) to 60 s (bands at 45 k-points) on 16 vCPUs (AMD EPYC), summing to 4.0 min.", "Gaussian-process model of a hybrid's correction to the bands, 3 runs: 1 s each on 4 vCPUs (AMD EPYC), summing to 3 s.", "HSE06+SOC single point with band energies, 4 runs (28 atoms, 8 k-points, light settings): from 83 s (bands at 6 k-points) to 1.9 min (bands at 9 k-points) on 32 vCPUs (AMD EPYC), summing to 6.3 min.", "r²SCAN+SOC single point with band energies, 3 runs (28 atoms, 24 k-points): from 2.7 min to 4.2 min (both of those: bands at 60 k-points) on 16 vCPUs (Intel Xeon), summing to 9.9 min.", "BoltzTraP2, band interpolation and Boltzmann transport, 3 runs (28 atoms, 10 bands): from 15 s (153 irreducible k-points) to 18 s (279 irreducible k-points) on 4 vCPUs (AMD EPYC), summing to 51 s.", "BoltzTraP2, band interpolation and search for valleys (28 atoms, 10 bands, 104 irreducible k-points): 3 s on 4 vCPUs (AMD EPYC).", "Together these used 7.1 vCPU-hours."]}}